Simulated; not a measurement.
{"formula": "Cs2KTbCl6", "space_group": "Fm-3m", "property": "surface energy and band edges", "of": {"face": "(1 0 0)", "termination": "half a plane of Cs, with Cl at 0.15 Å beneath it as cut"}, "method": {"name": "r²SCAN+rVV10 on a slab, with HSE06 for the band edges that are marked so", "program": "our DFT code", "known_error": "In our tests on ten faces, ionisation energies were on average 0.4 eV off in HSE06 and 0.8 in r²SCAN, and up to 1.1 and 1.7 too low (MgO), and seven faces' affinities 0.3 and 0.4 eV off on average, and up to 0.9 and 1.2; the surface energy is untested."}, "notes": ["The band edges are the crystal's own, and leave out the face's states in the gap.", "The cut leaves half of one plane on each side, and a face that ends in a whole plane can have very different values.", "The cut breaks 19.5 Cs–Cl (3.93 Å) and 3.2 K–Cl (2.92 Å) bonds per nm², for the two new faces together.", "The band edges leave out the 4f levels of Tb, which may really lie in the gap and set the ionisation energy or the affinity.", "The slab is bare and stoichiometric. A learned potential (PET-OMat) chose its cut and starting positions, from which r²SCAN+rVV10 relaxed it, with its middle held. A reconstruction may have been missed.", "The remaining notes are on the crystal's structure and ground state.", "A real form can lie above another if it is made at high pressure or temperature. DFT can also misrank two forms, as r²SCAN puts rutile above anatase, and hcp Co above bcc.", "Tb is calculated as trivalent, with its 4f electrons held in the core, so their moment and levels are left out. Its PAW file is pslibrary's, regenerated with an added f projector that was set by agreement with VASP.", "The gap in r²SCAN+rVV10 is usually too narrow, but the 4f levels that are left out, above all Pr's and Tb's, can really lie inside a wide gap, and make the real one narrower still."], "caution": "Some of these results are doubtful; see the notes after them.", "structure": {"cell": {"a": 11.095}, "sites": [["Cs", "8c", 0.25, 0.25, 0.25], ["K", "4a", 0, 0, 0], ["Tb", "4b", 0.5, 0.5, 0.5], ["Cl", "24e", 0.2635, 0, 0]], "relaxed_in": "r²SCAN+rVV10", "starting_structure": "a calculated one from the Materials Project", "slab": {"atoms": 40, "thickness_A": 22.2, "surface_cell": {"a": 7.85, "b": 7.85, "gamma": 90.0}}}, "values": {"surface_energy_J_per_m2": null, "ionisation_energy_eV": 6.49, "electron_affinity_eV": 0.69, "ionisation_energy_hse06_eV": 7.07, "electron_affinity_hse06_eV": 0.47, "gap_at_face_eV": 5.62, "empty_surface_states_below_conduction_bottom_eV": 0.18, "tensile_surface_stress_averaged_over_directions_N_per_m": -0.1, "outer_atoms_move_out_from_slab_middle_A": {"Cs": -0.75}}, "ground_state": {"method": "r²SCAN+rVV10", "program": "our DFT code", "energy_above_hull_meV_per_atom": 13, "magnetic_order_without_4f_moments": "none"}, "notes_on_the_results": {"notes": ["Relaxed in a learned potential, the crystal would itself distort in this face's cell. That may have lowered the surface energy by up to 0.04 J/m², so it isn't given as a value. The slab's free planes may have distorted too, so its other values are less sure.", "The lowest of the face's empty states lies only 0.87 eV under the vacuum level, and so may reach well outside the face.", "The remaining notes are on the crystal's structure and ground state.", "Another structure of this formula, one from Alexandria in space group P2_1/c, lies 10 meV per atom below the crystal."]}, "run_times": {"this_property": ["The learned potential PET-OMat, first guess at the structure, which DFT may not use (10 atoms): 8 s on 4 vCPUs (AMD EPYC).", "The learned potential PET-OMat, screening and relaxations of candidate slabs, 3 runs (at most 128 atoms): from 1.9 min (1 face) to 4.7 min (7 faces) on 16 vCPUs (AMD EPYC), summing to 9.2 min.", "Our DFT code, r²SCAN+rVV10 relaxation in a fixed cell, 6 runs (cell with vacuum): from 23 s (30 atoms, 9 k-points, 5 steps) to 71 s (60 atoms, 6 k-points, 8 steps) on 16 vCPUs (AMD EPYC), summing to 3.8 min.", "Our DFT code, r²SCAN+rVV10 single point, 6 runs (cell with vacuum): from 17 s (30 atoms, 6 k-points) to 35 s (60 atoms, 6 k-points) on 16 vCPUs (AMD EPYC), summing to 2.3 min.", "Our DFT code, r²SCAN+rVV10 single point, 5 runs: from 12 s (10 atoms, 45 k-points) to 41 s (30 atoms, 4 k-points, cell with vacuum) on 4 vCPUs (AMD EPYC), summing to 2.1 min.", "Our DFT code, r²SCAN+rVV10 single point with band energies, 3 runs (cell with vacuum): from 44 s (40 atoms, 9 k-points, bands at 16 k-points) to 62 s (60 atoms, 6 k-points, bands at 14 k-points) on 16 vCPUs, summing to 2.7 min.", "Our DFT code, r²SCAN+rVV10 single point with band energies, 2 runs (10 atoms, bands at 1 k-point): 9 s (16 k-points) and 9 s (3×3×3 k-mesh) on 4 vCPUs (AMD EPYC).", "Our DFT code, HSE06 single point, 3 runs: from 15 s (10 atoms, 16 k-points) to 7.0 min (30 atoms, 4 k-points, cell with vacuum) on 16 vCPUs, summing to 13 min.", "Together these used 8.4 vCPU-hours.", "These runs were for 3 cuts of its faces together."]}}